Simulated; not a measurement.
{"material": "amorphous La₀.₅Ta₀.₅O₁.₇₁N₀.₁₉ on InGaAs₂", "family": "amorphous insulators on silicon, germanium and other cubic channels", "design": {"channel": "InGaAs2", "host": "Ta", "guest": "La", "share": 0.5, "nitrogen": 0.1}, "what": "one periodic stack of amorphous La₀.₅Ta₀.₅O₁.₇₁N₀.₁₉ and InGaAs₂(001), with two interfaces", "formula": "Ga24In24La23Ta23As40N10O89", "method": "A stack is periodic, with two abrupt interfaces on InGaAs₂(001), and has no native oxide, interlayer, hydrogen or fixed charge. Both of the channel's faces end in Ga and In. The insulator has just enough extra anions to take the electrons of the faces' cut bonds. The channel is an unstrained, ordered cell of eight atoms, and not a random alloy. The insulator was melted and quenched between the faces by the learned potential PET-MAD, with every mass set to 25 u, under restraints that keep the channel whole, its back bonds free of anions, the anions apart and the film unpolarised. Then r²SCAN relaxed it for up to about eight steps at one k-point, with the channel's inner planes held, and lined up the two sides by the potentials at their atoms. The insulator's edges are medians over 6 cells of the glass alone, which PET-MAD quenched and r²SCAN relaxed. They are from PBE0 with 1/ε∞ of exact exchange, in one snapshot of PET-MAD's zero-point and 300 K vibrations. The channel's edges are HSE06's at r²SCAN's lattice, with the valence edge raised as spin–orbit coupling raises r²SCAN's. The code is our DFT code, but for the channel's lattice and spin–orbit shift and the glass's ε∞, which are VASP's.", "check_against_measurements": {"summary": "This method failed its check, against internal photoemission from one group on 12 channels and photoemission from seven groups on silicon. Between channels, a change in the insulator's conduction edge over the channel's valence edge was 0.68 eV off (root mean square), where 0.5 was allowed and predicting no change gives 0.70. A change of insulator was 0.69 eV off for electrons, against 0.64, and 0.87 for holes, against 0.92. Without silica, both were about twice as far off as predicting no change. Against internal photoemission, the conduction edges of insulators other than silica lay 0.5 eV too low on silicon, on average, and 0.5 eV too high on germanium. Barriers for holes were 0.7 eV too high on average, and Al₂O₃'s and HfO₂'s on silicon 0.9 to 2.3 eV too high. Nine of the alloy channels weren't compared, SiGe among them. The channel's gap, which the barrier for electrons subtracts, is unchecked, as are the density, the permittivity and the bonds.", "properties": {}}, "caveats": ["The potential feels no long-range field, and it sets where the ions near the interface end up, and so the interface's dipole. Melting eight pairs again in r²SCAN moved their mean barriers by up to 0.7 eV, and the standard errors leave that out.", "A stack has a gap if r²SCAN gives it over 0.3 eV at its one k-point. The others are averaged in, and the mean is unsound if they are the majority.", "By our own rule, a cell is partly crystallised if its cations' strongest Bragg peak is over half a perfect crystal's. Glassy ones have 0.15 to 0.4 of it, and some lie between.", "The hybrid's gaps of these glasses can miss those of real films by about 2 eV either way. Silica's is 9.9 eV against a measured 8.9 (Afanas'ev and Stesmans, 2000)."], "this_stack": {"electron_barrier_ev": 2.401, "hole_barrier_ev": 2.01, "r2scan_gap_at_one_k_point_ev": 1.475}, "mean_of_all_stacks": {"electron_barrier_ev": 2.532, "hole_barrier_ev": 1.879, "percent_with_a_gap": 100.0}, "partly_crystallised": false, "strongest_bragg_peak_of_the_cations": 0.238, "mean_atom_of_the_channel_faces": {"bonds_to_insulator_anions": 2.312, "bonds_to_insulator_cations": 0.0, "bonds_along_the_face": 0.0, "share_with_under_four_bonds": 0.0}, "largest_force_left_ev_angstrom": 0.085, "quench_ps": 14.4, "structure_from_learned_potential": {"lattice_angstrom": [[11.782, 0.0, 0.0], [0.0, 11.782, 0.0], [0.0, 0.0, 32.89]], "sites_fractional": [["Ga", 0.9841, 0.9817, 0.453], ["In", 0.2334, 0.2816, 0.4469], ["Ga", 0.9633, 0.4837, 0.4389], ["In", 0.2706, 0.7605, 0.4601], ["Ga", 0.5508, 0.0244, 0.4479], ["In", 0.7852, 0.2513, 0.4441], ["Ga", 0.4884, 0.477, 0.4453], ["In", 0.7554, 0.7824, 0.4535], ["As", 0.1014, 0.3807, 0.3964], ["As", 0.3823, 0.1294, 0.4118], ["As", 0.1166, 0.865, 0.4097], ["As", 0.3855, 0.6287, 0.4071], ["As", 0.6183, 0.3635, 0.4027], ["As", 0.9011, 0.1168, 0.4002], ["As", 0.6164, 0.8772, 0.4017], ["As", 0.8697, 0.6403, 0.4044], ["Ga", 0.9996, 0.2466, 0.3546], ["In", 0.2482, 0.9983, 0.3627], ["Ga", 0.0012, 0.7512, 0.3597], ["In", 0.2528, 0.5058, 0.3582], ["Ga", 0.4962, 0.2464, 0.3591], ["In", 0.7532, 0.0033, 0.3573], ["Ga", 0.4976, 0.7495, 0.3582], ["In", 0.7455, 0.5011, 0.3591], ["As", 0.1151, 0.125, 0.3134], ["As", 0.385, 0.375, 0.3134], ["As", 0.1151, 0.625, 0.3134], ["As", 0.385, 0.875, 0.3134], ["As", 0.6151, 0.125, 0.3134], ["As", 0.885, 0.375, 0.3134], ["As", 0.6151, 0.625, 0.3134], ["As", 0.885, 0.875, 0.3134], ["Ga", 0.0, 0.0, 0.2687], ["In", 0.25, 0.25, 0.2687], ["Ga", 0.0, 0.5, 0.2687], ["In", 0.25, 0.75, 0.2687], ["Ga", 0.5, 0.0, 0.2687], ["In", 0.75, 0.25, 0.2687], ["Ga", 0.5, 0.5, 0.2687], ["In", 0.75, 0.75, 0.2687], ["As", 0.1151, 0.375, 0.2239], ["As", 0.385, 0.125, 0.2239], ["As", 0.1151, 0.875, 0.2239], ["As", 0.385, 0.625, 0.2239], ["As", 0.6151, 0.375, 0.2239], ["As", 0.885, 0.125, 0.2239], ["As", 0.6151, 0.875, 0.2239], ["As", 0.885, 0.625, 0.2239], ["Ga", 0.0, 0.25, 0.1791], ["In", 0.25, 0.0, 0.1791], ["Ga", 0.0, 0.75, 0.1791], ["In", 0.25, 0.5, 0.1791], ["Ga", 0.5, 0.25, 0.1791], ["In", 0.75, 0.0, 0.1791], ["Ga", 0.5, 0.75, 0.1791], ["In", 0.75, 0.5, 0.1791], ["As", 0.1151, 0.125, 0.1343], ["As", 0.385, 0.375, 0.1343], ["As", 0.1151, 0.625, 0.1343], ["As", 0.385, 0.875, 0.1343], ["As", 0.6151, 0.125, 0.1343], ["As", 0.885, 0.375, 0.1343], ["As", 0.6151, 0.625, 0.1343], ["As", 0.885, 0.875, 0.1343], ["Ga", 0.0047, 0.9975, 0.0883], ["In", 0.2536, 0.2448, 0.089], ["Ga", 0.9983, 0.5103, 0.0874], ["In", 0.2439, 0.7521, 0.0881], ["Ga", 0.5051, 0.9972, 0.0922], ["In", 0.7478, 0.2528, 0.0893], ["Ga", 0.4975, 0.5014, 0.0929], ["In", 0.7551, 0.7506, 0.0886], ["As", 0.1174, 0.3763, 0.0446], ["As", 0.4008, 0.1205, 0.0468], ["As", 0.1146, 0.8767, 0.0389], ["As", 0.3796, 0.6129, 0.048], ["As", 0.6143, 0.3898, 0.047], ["As", 0.8776, 0.118, 0.0457], ["As", 0.6177, 0.8796, 0.0453], ["As", 0.9023, 0.6528, 0.0389], ["Ga", 0.9667, 0.2729, 0.0096], ["In", 0.2874, 0.9742, 0.0033], ["Ga", 0.9953, 0.7914, 0.9777], ["In", 0.2757, 0.4628, 0.9988], ["Ga", 0.5208, 0.2472, 0.004], ["In", 0.7358, 0.0121, 0.9962], ["Ga", 0.4978, 0.7451, 0.0088], ["In", 0.7391, 0.5379, 0.0085], ["Ta", 0.8658, 0.9141, 0.9085], ["O", 0.5545, 0.0904, 0.7742], ["O", 0.7563, 0.5101, 0.9449], ["O", 0.9589, 0.759, 0.6946], ["O", 0.2064, 0.5813, 0.7198], ["Ta", 0.0653, 0.6192, 0.5261], ["O", 0.7035, 0.961, 0.9346], ["O", 0.6462, 0.694, 0.8187], ["La", 0.0758, 0.4014, 0.6127], ["O", 0.2952, 0.8923, 0.907], ["La", 0.1389, 0.1912, 0.6947], ["O", 0.0215, 0.9089, 0.8897], ["La", 0.0676, 0.1162, 0.9155], ["O", 0.5433, 0.8613, 0.7589], ["O", 0.6561, 0.7514, 0.5075], ["O", 0.3932, 0.338, 0.879], ["O", 0.6065, 0.3509, 0.9106], ["O", 0.2108, 0.2535, 0.9027], ["O", 0.8509, 0.9188, 0.4754], ["O", 0.8658, 0.2074, 0.5028], ["La", 0.7999, 0.3994, 0.5363], ["Ta", 0.2918, 0.7423, 0.9278], ["La", 0.3745, 0.4819, 0.7377], ["Ta", 0.8924, 0.4129, 0.9392], ["O", 0.0039, 0.9897, 0.7907], ["O", 0.1327, 0.9959, 0.7188], ["O", 0.2588, 0.1029, 0.9578], ["O", 0.1477, 0.7512, 0.5124], ["O", 0.1888, 0.7948, 0.6838], ["O", 0.5493, 0.5293, 0.868], ["O", 0.1342, 0.7463, 0.9499], ["O", 0.4992, 0.4137, 0.6699], ["O", 0.1462, 0.2371, 0.7718], ["O", 0.8205, 0.6349, 0.6397], ["O", 0.775, 0.4852, 0.7085], ["Ta", 0.9519, 0.9769, 0.6032], ["O", 0.019, 0.5004, 0.9405], ["O", 0.3173, 0.5817, 0.9525], ["Ta", 0.6339, 0.9994, 0.7263], ["O", 0.6556, 0.5133, 0.5922], ["Ta", 0.504, 0.8134, 0.5182], ["O", 0.0867, 0.9044, 0.5891], ["O", 0.5625, 0.6578, 0.6605], ["O", 0.3534, 0.0926, 0.8261], ["N", 0.6557, 0.2573, 0.5491], ["O", 0.9814, 0.2618, 0.9534], ["La", 0.1419, 0.8982, 0.8333], ["O", 0.1104, 0.1259, 0.8432], ["N", 0.4642, 0.2102, 0.6227], ["O", 0.9542, 0.024, 0.658], ["O", 0.9635, 0.1584, 0.7368], ["Ta", 0.8402, 0.6296, 0.6942], ["O", 0.7248, 0.6985, 0.7266], ["O", 0.8822, 0.4961, 0.7956], ["O", 0.364, 0.2955, 0.5493], ["O", 0.2434, 0.6809, 0.8776], ["O", 0.9307, 0.1057, 0.57], ["Ta", 0.0197, 0.1504, 0.7921], ["O", 0.0962, 0.5926, 0.6373], ["O", 0.2246, 0.2708, 0.6302], ["O", 0.6497, 0.1391, 0.4665], ["N", 0.399, 0.3297, 0.9716], ["La", 0.7013, 0.1739, 0.909], ["N", 0.5215, 0.3852, 0.7968], ["O", 0.4127, 0.8257, 0.6888], ["O", 0.8524, 0.3229, 0.892], ["O", 0.5218, 0.0865, 0.6913], ["O", 0.6202, 0.2294, 0.8425], ["Ta", 0.5497, 0.7625, 0.7101], ["La", 0.8251, 0.2831, 0.701], ["La", 0.5129, 0.2621, 0.4986], ["O", 0.9153, 0.2442, 0.8186], ["O", 0.0696, 0.718, 0.8206], ["La", 0.6879, 0.5311, 0.7711], ["O", 0.516, 0.8205, 0.5735], ["N", 0.0582, 0.0529, 0.4962], ["O", 0.7565, 0.0892, 0.7138], ["La", 0.2006, 0.957, 0.5373], ["Ta", 0.9167, 0.4013, 0.8403], ["N", 0.6374, 0.885, 0.6851], ["Ta", 0.4273, 0.98, 0.7996], ["Ta", 0.6776, 0.8529, 0.8168], ["O", 0.118, 0.2914, 0.4942], ["O", 0.8563, 0.383, 0.9964], ["O", 0.9849, 0.5638, 0.7155], ["O", 0.4132, 0.5401, 0.6007], ["Ta", 0.4745, 0.2447, 0.6823], ["O", 0.3604, 0.3938, 0.4674], ["O", 0.4684, 0.129, 0.9145], ["O", 0.919, 0.9297, 0.9675], ["O", 0.3573, 0.8817, 0.4957], ["La", 0.2375, 0.2883, 0.8332], ["La", 0.9243, 0.9537, 0.7223], ["O", 0.355, 0.0447, 0.5768], ["O", 0.3346, 0.8483, 0.8129], ["Ta", 0.1002, 0.6609, 0.6861], ["La", 0.5022, 0.5164, 0.9422], ["La", 0.3639, 0.5064, 0.5335], ["O", 0.5847, 0.278, 0.7232], ["O", 0.8476, 0.4124, 0.4666], ["La", 0.7568, 0.717, 0.5787], ["N", 0.7759, 0.8458, 0.8635], ["O", 0.7455, 0.9324, 0.7712], ["La", 0.4098, 0.6696, 0.8326], ["La", 0.4948, 0.9283, 0.9115], ["O", 0.9156, 0.6167, 0.5463], ["O", 0.8922, 0.7428, 0.9289], ["O", 0.3916, 0.832, 0.9766], ["O", 0.552, 0.4542, 0.4974], ["Ta", 0.5418, 0.5254, 0.6306], ["O", 0.8715, 0.5341, 0.8765], ["O", 0.9678, 0.3411, 0.5605], ["O", 0.6372, 0.1654, 0.9786], ["N", 0.8286, 0.8926, 0.583], ["O", 0.5065, 0.6245, 0.7452], ["Ta", 0.5359, 0.3686, 0.8591], ["O", 0.1625, 0.1598, 0.5619], ["O", 0.6429, 0.0498, 0.5965], ["O", 0.2971, 0.5219, 0.7989], ["O", 0.708, 0.2721, 0.6427], ["O", 0.418, 0.6771, 0.5067], ["N", 0.0699, 0.4302, 0.8421], ["O", 0.874, 0.0743, 0.8994], ["Ta", 0.3072, 0.1957, 0.5882], ["La", 0.7597, 0.0397, 0.5289], ["O", 0.0606, 0.5497, 0.4768], ["Ta", 0.0244, 0.1927, 0.5238], ["O", 0.4537, 0.7204, 0.9054], ["La", 0.0446, 0.6415, 0.8903], ["Ta", 0.6226, 0.2056, 0.602], ["La", 0.7299, 0.6548, 0.8938], ["O", 0.5613, 0.9631, 0.5006], ["O", 0.3495, 0.9846, 0.747], ["Ta", 0.2686, 0.9288, 0.7015], ["Ta", 0.3459, 0.2184, 0.9317], ["La", 0.4865, 0.9614, 0.6298], ["O", 0.7449, 0.3163, 0.7739], ["O", 0.0037, 0.3112, 0.6691], ["O", 0.3407, 0.274, 0.7089], ["N", 0.5467, 0.9233, 0.8401], ["O", 0.2976, 0.0282, 0.6603], ["O", 0.5979, 0.6537, 0.9785], ["La", 0.0878, 0.5603, 0.7834], ["O", 0.1644, 0.5291, 0.5552], ["Ta", 0.6064, 0.2523, 0.7818]]}, "structure_after_r2scan": {"lattice_angstrom": [[11.782, 0.0, 0.0], [0.0, 11.782, 0.0], [0.0, 0.0, 32.89]], "sites_fractional": [["Ga", 0.9885, 0.975, 0.4524], ["In", 0.2368, 0.2792, 0.4464], ["Ga", 0.9672, 0.4783, 0.4382], ["In", 0.2744, 0.7528, 0.4609], ["Ga", 0.5525, 0.0192, 0.4462], ["In", 0.7884, 0.2462, 0.4438], ["Ga", 0.4914, 0.4742, 0.4451], ["In", 0.7587, 0.7765, 0.4513], ["As", 0.1041, 0.3766, 0.3955], ["As", 0.3835, 0.1263, 0.4113], ["As", 0.1195, 0.8571, 0.4097], ["As", 0.3893, 0.6268, 0.407], ["As", 0.6209, 0.361, 0.4025], ["As", 0.905, 0.1134, 0.3996], ["As", 0.6181, 0.8729, 0.4002], ["As", 0.8743, 0.6361, 0.4036], ["Ga", 0.9986, 0.2454, 0.3544], ["In", 0.2466, 0.9955, 0.3633], ["Ga", 0.0022, 0.7503, 0.3593], ["In", 0.2535, 0.5063, 0.3586], ["Ga", 0.4964, 0.2457, 0.3595], ["In", 0.7538, 0.0034, 0.3576], ["Ga", 0.4972, 0.7483, 0.3578], ["In", 0.7456, 0.5003, 0.3592], ["As", 0.1151, 0.125, 0.3134], ["As", 0.385, 0.375, 0.3134], ["As", 0.1151, 0.625, 0.3134], ["As", 0.385, 0.875, 0.3134], ["As", 0.6151, 0.125, 0.3134], ["As", 0.885, 0.375, 0.3134], ["As", 0.6151, 0.625, 0.3134], ["As", 0.885, 0.875, 0.3134], ["Ga", 0.0, 0.0, 0.2687], ["In", 0.25, 0.25, 0.2687], ["Ga", 0.0, 0.5, 0.2687], ["In", 0.25, 0.75, 0.2687], ["Ga", 0.5, 0.0, 0.2687], ["In", 0.75, 0.25, 0.2687], ["Ga", 0.5, 0.5, 0.2687], ["In", 0.75, 0.75, 0.2687], ["As", 0.1151, 0.375, 0.2239], ["As", 0.385, 0.125, 0.2239], ["As", 0.1151, 0.875, 0.2239], ["As", 0.385, 0.625, 0.2239], ["As", 0.6151, 0.375, 0.2239], ["As", 0.885, 0.125, 0.2239], ["As", 0.6151, 0.875, 0.2239], ["As", 0.885, 0.625, 0.2239], ["Ga", 0.0, 0.25, 0.1791], ["In", 0.25, 0.0, 0.1791], ["Ga", 0.0, 0.75, 0.1791], ["In", 0.25, 0.5, 0.1791], ["Ga", 0.5, 0.25, 0.1791], ["In", 0.75, 0.0, 0.1791], ["Ga", 0.5, 0.75, 0.1791], ["In", 0.75, 0.5, 0.1791], ["As", 0.1151, 0.125, 0.1343], ["As", 0.385, 0.375, 0.1343], ["As", 0.1151, 0.625, 0.1343], ["As", 0.385, 0.875, 0.1343], ["As", 0.6151, 0.125, 0.1343], ["As", 0.885, 0.375, 0.1343], ["As", 0.6151, 0.625, 0.1343], ["As", 0.885, 0.875, 0.1343], ["Ga", 0.0033, 0.9988, 0.0875], ["In", 0.2518, 0.2456, 0.0885], ["Ga", 0.9992, 0.5089, 0.0869], ["In", 0.2423, 0.7533, 0.088], ["Ga", 0.5044, 0.9966, 0.0916], ["In", 0.7486, 0.2513, 0.089], ["Ga", 0.4976, 0.5008, 0.0924], ["In", 0.7549, 0.7504, 0.0881], ["As", 0.1133, 0.3732, 0.0434], ["As", 0.3967, 0.1174, 0.0464], ["As", 0.1114, 0.8746, 0.0382], ["As", 0.3752, 0.6104, 0.0487], ["As", 0.6118, 0.3852, 0.0468], ["As", 0.8744, 0.1155, 0.0442], ["As", 0.6134, 0.8753, 0.0449], ["As", 0.9017, 0.6499, 0.0387], ["Ga", 0.9578, 0.2746, 0.0081], ["In", 0.2852, 0.97, 0.0017], ["Ga", 0.9893, 0.781, 0.9776], ["In", 0.2771, 0.4561, 0.9994], ["Ga", 0.5202, 0.2399, 0.0036], ["In", 0.7353, 0.0007, 0.9948], ["Ga", 0.4928, 0.7395, 0.0082], ["In", 0.7373, 0.5338, 0.0081], ["Ta", 0.8647, 0.9059, 0.9083], ["O", 0.5483, 0.0798, 0.7736], ["O", 0.7454, 0.5068, 0.9442], ["O", 0.9641, 0.749, 0.6958], ["O", 0.2063, 0.5712, 0.7198], ["Ta", 0.0681, 0.6106, 0.525], ["O", 0.6967, 0.9505, 0.9334], ["O", 0.6506, 0.6825, 0.8181], ["La", 0.0848, 0.3868, 0.6118], ["O", 0.2882, 0.877, 0.9036], ["La", 0.1492, 0.185, 0.6959], ["O", 0.0204, 0.9057, 0.8909], ["La", 0.0622, 0.1191, 0.9149], ["O", 0.5462, 0.8507, 0.7571], ["O", 0.6567, 0.7423, 0.5039], ["O", 0.3929, 0.3258, 0.8786], ["O", 0.6038, 0.3389, 0.9106], ["O", 0.2063, 0.2599, 0.9052], ["O", 0.8518, 0.9144, 0.4721], ["O", 0.872, 0.2005, 0.5013], ["La", 0.8048, 0.3919, 0.536], ["Ta", 0.2887, 0.7292, 0.9283], ["La", 0.3715, 0.4691, 0.7381], ["Ta", 0.8847, 0.412, 0.936], ["O", 0.0229, 0.9847, 0.7896], ["O", 0.133, 0.9869, 0.7115], ["O", 0.2557, 0.0954, 0.9557], ["O", 0.1507, 0.7438, 0.5124], ["O", 0.1938, 0.7803, 0.6807], ["O", 0.5525, 0.5168, 0.8668], ["O", 0.1319, 0.7371, 0.95], ["O", 0.5048, 0.402, 0.6681], ["O", 0.1573, 0.2299, 0.7723], ["O", 0.8226, 0.6347, 0.639], ["O", 0.7766, 0.4765, 0.7059], ["Ta", 0.9488, 0.9636, 0.6012], ["O", 0.0133, 0.4955, 0.9397], ["O", 0.3207, 0.574, 0.9537], ["Ta", 0.6347, 0.9905, 0.726], ["O", 0.6627, 0.5007, 0.5912], ["Ta", 0.5082, 0.8068, 0.5164], ["O", 0.0891, 0.8982, 0.59], ["O", 0.5697, 0.6483, 0.6587], ["O", 0.3382, 0.0485, 0.8279], ["N", 0.6603, 0.2462, 0.5476], ["O", 0.9717, 0.261, 0.9521], ["La", 0.1573, 0.9002, 0.8368], ["O", 0.1088, 0.1287, 0.8451], ["N", 0.4741, 0.1986, 0.6213], ["O", 0.9321, 0.0014, 0.656], ["O", 0.9718, 0.1509, 0.7361], ["Ta", 0.8419, 0.6224, 0.6934], ["O", 0.727, 0.6896, 0.7262], ["O", 0.8765, 0.4982, 0.7959], ["O", 0.3673, 0.2867, 0.5484], ["O", 0.2434, 0.6595, 0.8793], ["O", 0.9332, 0.0954, 0.5695], ["Ta", 0.0296, 0.1456, 0.7917], ["O", 0.0972, 0.5774, 0.6363], ["O", 0.2361, 0.2609, 0.6304], ["O", 0.6511, 0.134, 0.4641], ["N", 0.3975, 0.3222, 0.9718], ["La", 0.6972, 0.1633, 0.9093], ["N", 0.5148, 0.37, 0.7958], ["O", 0.4177, 0.8159, 0.6855], ["O", 0.8499, 0.3144, 0.8894], ["O", 0.5238, 0.0758, 0.6909], ["O", 0.623, 0.22, 0.8416], ["Ta", 0.5524, 0.7528, 0.7078], ["La", 0.8315, 0.2743, 0.7008], ["La", 0.5167, 0.2564, 0.4978], ["O", 0.9203, 0.2429, 0.8149], ["O", 0.0744, 0.7176, 0.8217], ["La", 0.6847, 0.5216, 0.7686], ["O", 0.5257, 0.8127, 0.5716], ["N", 0.0626, 0.0442, 0.4956], ["O", 0.757, 0.0831, 0.7158], ["La", 0.2029, 0.9479, 0.5374], ["Ta", 0.9117, 0.3962, 0.8384], ["N", 0.6428, 0.876, 0.6847], ["Ta", 0.4265, 0.9569, 0.7973], ["Ta", 0.6804, 0.8414, 0.8157], ["O", 0.1206, 0.2821, 0.493], ["O", 0.8492, 0.384, 0.9942], ["O", 0.9857, 0.5534, 0.715], ["O", 0.4206, 0.5326, 0.5998], ["Ta", 0.4787, 0.2348, 0.6813], ["O", 0.3632, 0.3916, 0.4662], ["O", 0.4643, 0.1217, 0.9136], ["O", 0.9066, 0.9179, 0.969], ["O", 0.3608, 0.8772, 0.4945], ["La", 0.2271, 0.3089, 0.8352], ["La", 0.927, 0.9466, 0.7225], ["O", 0.3606, 0.0347, 0.5745], ["O", 0.3375, 0.8211, 0.809], ["Ta", 0.1018, 0.6489, 0.6847], ["La", 0.5061, 0.5055, 0.9421], ["La", 0.3663, 0.4999, 0.5335], ["O", 0.5904, 0.2665, 0.7215], ["O", 0.8504, 0.4085, 0.4654], ["La", 0.7562, 0.7068, 0.5764], ["N", 0.7786, 0.8381, 0.8626], ["O", 0.7482, 0.923, 0.7709], ["La", 0.4083, 0.6533, 0.8341], ["La", 0.486, 0.9218, 0.9084], ["O", 0.9173, 0.6043, 0.544], ["O", 0.8899, 0.736, 0.9287], ["O", 0.3857, 0.825, 0.9752], ["O", 0.554, 0.4488, 0.4971], ["Ta", 0.5489, 0.5147, 0.6296], ["O", 0.8646, 0.5232, 0.8782], ["O", 0.9724, 0.3295, 0.5598], ["O", 0.6361, 0.1576, 0.9788], ["N", 0.8318, 0.8798, 0.5756], ["O", 0.5054, 0.613, 0.7429], ["Ta", 0.5362, 0.3565, 0.8584], ["O", 0.1668, 0.1542, 0.5618], ["O", 0.6538, 0.0419, 0.5956], ["O", 0.288, 0.5013, 0.7998], ["O", 0.7258, 0.2628, 0.6399], ["O", 0.4181, 0.6717, 0.5054], ["N", 0.0636, 0.4332, 0.8421], ["O", 0.8702, 0.0671, 0.9014], ["Ta", 0.3152, 0.1851, 0.5876], ["La", 0.7622, 0.0322, 0.5267], ["O", 0.0662, 0.5455, 0.4749], ["Ta", 0.029, 0.1842, 0.5237], ["O", 0.4533, 0.7101, 0.9046], ["La", 0.0402, 0.6365, 0.8891], ["Ta", 0.6334, 0.1969, 0.6013], ["La", 0.7238, 0.6518, 0.893], ["O", 0.5657, 0.9556, 0.4984], ["O", 0.3456, 0.9661, 0.7448], ["Ta", 0.2706, 0.9171, 0.6973], ["Ta", 0.3432, 0.2146, 0.9308], ["La", 0.4945, 0.9544, 0.6287], ["O", 0.7423, 0.3142, 0.7739], ["O", 0.0125, 0.3005, 0.6686], ["O", 0.3464, 0.2663, 0.7089], ["N", 0.5475, 0.9091, 0.8384], ["O", 0.3068, 0.0192, 0.6573], ["O", 0.5935, 0.6474, 0.9791], ["La", 0.0833, 0.5644, 0.7829], ["O", 0.167, 0.5184, 0.5534], ["Ta", 0.606, 0.2417, 0.7808]]}, "definitions": "The barrier for holes is the channel's valence edge less the insulator's, and that for electrons is the insulator's conduction edge less the channel's. By our own rule, the glass's valence edge passes over one filled level for every 20 anions, which in oxides usually puts it 0.2 to 0.7 eV under the highest, and with nitrogen can put it further. Its conduction edge passes over up to as many empty levels that are spread over fewer than ten atoms.", "run_times": ["r²SCAN and HSE06 on the channel's crystal in our DFT code (8 atoms): 279 s on 16 vCPUs (AMD EPYC).", "melt, quench and vibrations of the glass with PET-MAD, 6 runs (93 atoms): 976 to 1,586 s each on 4 vCPUs (Intel Xeon).", "r²SCAN relaxation of the glass in our DFT code, 6 runs (93 atoms): 315 to 918 s each on 16 vCPUs (Intel Xeon).", "levels of the glass in our DFT code, once with HSE06 and twice with dielectric-dependent PBE0, 6 runs (93 atoms): 209 to 682 s each on 16 vCPUs (AMD EPYC, Intel Xeon).", "melt and quench of the insulator on the channel with PET-MAD, 10 runs (233 atoms): 762 to 1,002 s each on 16 vCPUs (AMD EPYC, Intel Xeon).", "r²SCAN relaxation of the stack in our DFT code, 10 runs (233 atoms): 373 to 874 s each on 16 vCPUs (Intel Xeon)."]}